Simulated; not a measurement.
{"formula": "C8H16BrCoN4O5", "space_group": "P2_1/m", "property": "band gap", "method": {"name": "HSE06, without phonons or spin–orbit coupling, but for the values that name the coupling", "program": "dft", "known_error": ""}, "notes": ["If this gap lies between the filled and the empty d levels of Co, HSE06 may overstate it, since in pyrite it sets such levels over 1 eV farther apart than GW does (Zhang and Jiang, 2021, Front. Chem. 9, 747972).", "Coordinates of k are in the reciprocal axes of the conventional cell."], "values": {"band_gap_eV": 3.12, "gap_type": "indirect", "valence_top_at": "zone-boundary point k = (0.5, 0, −0.5)", "conduction_bottom_at": "Γ", "least_direct_gap_eV": 3.17, "least_direct_gap_at": "zone-boundary point k = (0.5, 0, −0.5)", "band_gap_with_spin_orbit_eV": 3.12}, "structure": {"cell": {"a": 7.432, "b": 8.656, "c": 10.565, "beta": 93.25}, "sites": [["N", "4f", 0.0297, 0.1072, 0.2937], ["N", "4f", 0.1961, 0.6067, 0.936], ["H", "4f", 0.0665, 0.0592, 0.7998], ["H", "4f", 0.1408, 0.1588, 0.03], ["H", "4f", 0.2269, 0.5489, 0.4621], ["H", "4f", 0.2236, 0.1056, 0.5711], ["H", "4f", 0.3394, 0.6015, 0.2253], ["H", "4f", 0.3931, 0.0988, 0.4606], ["H", "4f", 0.3775, 0.0483, 0.1163], ["H", "4f", 0.4672, 0.1052, 0.8643], ["Co", "2e", 0.9121, 0.25, 0.1788], ["C", "4f", 0.1367, 0.1655, 0.382], ["C", "4f", 0.2509, 0.0743, 0.474], ["C", "4f", 0.2894, 0.6659, 0.0322], ["C", "4f", 0.3896, 0.5753, 0.1325], ["O", "2e", 0.1293, 0.25, 0.0878], ["O", "4f", 0.0163, 0.5474, 0.2823], ["O", "4f", 0.177, 0.0436, 0.9187], ["Br", "2e", 0.6498, 0.25, 0.2973]], "relaxed_in": "r²SCAN+rVV10", "starting_structure": "a measured one from the Crystallography Open Database"}, "ground_state": {"method": "r²SCAN+rVV10", "program": "dft", "energy_above_hull_meV_per_atom": 322, "band_gap_eV": 1.81, "magnetic_order": "none"}, "notes_on_the_results": {"notes": ["Spin–orbit coupling doesn't change the gap in r²SCAN on this structure, and so is taken not to change HSE06's."]}, "run_times": {"this_property": ["HSE06 single point with band energies (70 atoms, 18 k-points, bands at 7 k-points): 42 s on 32 vCPUs (Intel Xeon).", "r²SCAN single point, 2 runs (70 atoms): 13 s (18 k-points) and 22 s (60 k-points) on 16 vCPUs (Intel Xeon).", "r²SCAN single point with band energies, 3 runs (70 atoms, 18 k-points): from 32 s (bands at 46 k-points) to 37 s (bands at 36 k-points) on 16 vCPUs (Intel Xeon), summing to 1.8 min.", "r²SCAN+SOC single point with band energies (70 atoms, 18 k-points, with a search for the band edges over many further k-points): 20 s on 16 vCPUs (AMD EPYC).", "Together these used 65 vCPU-minutes.", "Of these, the runs added for a study of the band edges with spin–orbit coupling (methods run: r²SCAN, r²SCAN+SOC) used 43 vCPU-minutes.", "A calculation may also rest on runs that weren't added for it."]}}